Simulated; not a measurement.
{"formula": "Al2O3", "space_group": "C2/m", "property": "electronic permittivity and Born charges", "method": {"name": "HSE06 perturbation theory, with the ions held, on the structure from r²SCAN", "program": "dft", "known_error": "In our tests of HSE06 on 19 crystals without moments, the electronic permittivity was typically 2% from the measured one, and at worst 35% too low."}, "notes": ["The indices and the reflectance, at normal incidence, hold well below the gap and above the vibrations, and the polarisability is by Clausius and Mossotti's relation. A single permittivity is a mean over directions, and the single index and the reflectance follow from the mean electronic permittivity. The principal indices are listed lowest first, and the birefringence is their spread.", "Tensors have x along a and y in the plane of a and b, and a Born tensor is that of the atom at its site's listed position, with a row for each direction of the field. An element's sites are numbered in the structure's order.", "The structure's stability wasn't tested in HSE06.", "The remaining notes are on the crystal's structure and ground state.", "A crystal with this formula and space group has been made, but this one began from another, predicted structure, and needn't have the same arrangement of atoms.", "The gap in r²SCAN is typically 20 to 30% too narrow, by our tests."], "structure": {"cell": {"a": 9.738, "b": 3.261, "c": 7.147, "beta": 104.64}, "sites": [["Al", "4i", 0.115, 0, 0.4313], ["Al", "4i", 0.238, 0, 0.8433], ["O", "4i", 0.0734, 0, 0.6664], ["O", "4i", 0.1923, 0, 0.0869], ["O", "4i", 0.3242, 0, 0.6234]], "relaxed_in": "r²SCAN", "starting_structure": "a calculated one from the Alexandria database"}, "values": {"electronic_permittivity": 2.61, "refractive_index": 1.62, "principal_refractive_indices": [1.597, 1.619, 1.635], "birefringence": 0.039, "reflectance_below_the_gap": 0.056, "electronic_polarisability_Å3_per_formula_unit": 4.59, "electronic_permittivity_tensor": [[2.57, 0, -0.04], [0, 2.62, 0], [-0.04, 0, 2.66]], "born_charges_e": [{"site": "Al1", "mean": 2.79, "tensor": [[3.1, 0, 0], [0, 2.72, 0], [0.03, 0, 2.55]]}, {"site": "Al2", "mean": 2.71, "tensor": [[2.21, 0, -0.16], [0, 2.76, 0], [-0.24, 0, 3.17]]}, {"site": "O1", "mean": -1.8, "tensor": [[-2.2, 0, -0.3], [0, -1.28, 0], [-0.31, 0, -1.91]]}, {"site": "O2", "mean": -1.81, "tensor": [[-1.23, 0, 0.25], [0, -2.13, 0], [0.38, 0, -2.09]]}, {"site": "O3", "mean": -1.89, "tensor": [[-1.88, 0, 0.2], [0, -2.08, 0], [0.16, 0, -1.72]]}]}, "measured": ["Measured on Al2O3 (phase not stated): electronic permittivity 3.05.", "Measured on Al2O3 (phase not stated): electronic permittivity 3.13 (square of refractive index).", "Measured on Al2O3 (sapphire, R-3c): electronic permittivity 3.071 (single crystal, extrapolated from visible refractive index, refractive index dispersion).", "Measured on Al2O3 (phase not stated): refractive index 1.77 (at 589 nm).", "Measured on Al2O3 (phase not stated): refractive index 1.76 (at 760 nm).", "Measured on Al2O3 (corundum, R-3c): size of the birefringence 0.008 (ruby and sapphire varieties).", "Measured on Al2O3 (sapphire, R-3c): size of the birefringence 0.0081 (single crystal, at 600 nm)."], "ground_state": {"method": "r²SCAN", "program": "dft", "energy_above_hull_meV_per_atom": 88, "magnetic_order": "none"}, "notes_on_the_results": {"notes": ["The remaining notes are on the crystal's structure and ground state.", "The crystal lies 88 meV per atom above another structure of this formula, a measured one (COD 2300448) in space group R-3c."]}, "run_times": {"this_property": ["HSE06 single point (10 atoms, 24 k-points): 5 s on 16 vCPUs (AMD EPYC).", "HSE06 DFPT permittivity and Born charges with their ground state (10 atoms, 24 k-points, further k-points of its own for the field's response): 22 s on 16 vCPUs (AMD EPYC).", "Together these used 7.2 vCPU-minutes."]}}